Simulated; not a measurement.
{"formula": "ZnS", "space_group": "P6_3mc", "property": "self-trapping of a carrier as a small polaron", "of": {"carrier": "hole"}, "method": {"name": "r²SCAN supercell at one k-point, searched from several distortions in PBEsol, with the carrier's self-interaction avoided by taking its energy from an orbital of the distorted, neutral cell and its forces from a run with a twentieth of it", "program": "VASP 6.6.1, with our DFT code for the permittivities", "known_error": "In 34 cases in oxides and halides, of which only three were free holes, it agreed with measurement on whether a carrier traps itself."}, "notes": ["Only a few of the crystal's bonds and sites were distorted, so a trap elsewhere isn't ruled out.", "The remaining notes are on the crystal's structure and ground state.", "The gap in r²SCAN is typically 20 to 30% too narrow, by our tests."], "caution": "Some of these results are doubtful; see the notes after them.", "values": {"trapping_energy_eV": 0.0}, "structure": {"cell": {"a": 3.811, "c": 31.137}, "sites": [["Zn", "2a", 0, 0, 0], ["Zn", "2a", 0, 0, 0.2002], ["Zn", "2b", "1/3", "2/3", 0.1001], ["Zn", "2b", "1/3", "2/3", 0.4001], ["Zn", "2b", "1/3", "2/3", 0.8001], ["S", "2a", 0, 0, 0.0749], ["S", "2a", 0, 0, 0.2751], ["S", "2b", "1/3", "2/3", 0.1752], ["S", "2b", "1/3", "2/3", 0.475], ["S", "2b", "1/3", "2/3", 0.8751]], "relaxed_in": "r²SCAN", "starting_structure": "a measured one from the Crystallography Open Database"}, "ground_state": {"method": "r²SCAN", "program": "our DFT code", "energy_above_hull_meV_per_atom": 0, "magnetic_order": "none"}, "notes_on_the_results": {"notes": ["The supercell has 180 atoms, and its images lie 11.4 Å apart. In that cell, at one mean-value k-point, away from Γ, VASP relaxed five starting distortions with PBEsol, in which none bound the hole, and then the likeliest of them with r²SCAN. In r²SCAN, at that k-point, the undistorted cell's highest filled orbital is 72% on S and 28% on Zn, counting only what lies within spheres about the atoms.", "No self-trapped hole was found. From the likeliest starting structure it spread too far to count as localised in both functionals, even when the forces that it exerts on the atoms were artificially increased. So the trapping energy is given as 0. A large polaron, wider than the cell, isn't ruled out.", "A starting distortion around a single atom was calculated for S and Zn. A lower state may have been missed, since the starting structures covered two of the five sites of S and two of the five sites of Zn. The valence-band top is mixed with Zn's 3d levels, which r²SCAN puts too high. That favours a free hole, so a hole that would trap itself may have been missed.", "Another form of this crystal is 1 meV per atom lower, so this one may be unstable to a distortion that this supercell can't hold."]}, "run_times": {"this_property": ["Our DFT code, r²SCAN single point (20 atoms, 36 k-points): 9 s on 4 vCPUs (AMD EPYC).", "Our DFT code, r²SCAN DFPT Γ-point phonons, permittivity and Born charges with their ground state (20 atoms, 49 k-points, further k-points of its own for the field's response): 92 s on 16 vCPUs (AMD EPYC).", "pydefect, finite-size charge corrections, 3 runs: 5 to 7 s each on 4 vCPUs, summing to 17 s."]}}